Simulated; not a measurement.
{"material": "amorphous P₀.₉Hf₀.₁O₂.₄₅ on Ge", "family": "amorphous insulators on silicon, germanium and other cubic channels", "design": {"channel": "Ge", "host": "P", "guest": "Hf", "share": 0.1, "nitrogen": 0}, "what": "one periodic stack of amorphous P₀.₉Hf₀.₁O₂.₄₅ and Ge(001), with two interfaces", "formula": "Hf4Ge88O114P36", "method": "A stack is periodic, with two abrupt interfaces on Ge(001), and has no native oxide, interlayer, hydrogen or fixed charge. The insulator has just enough extra anions to take the electrons of the faces' cut bonds. The insulator was melted and quenched between the faces by the learned potential PET-MAD, with every mass set to 25 u, under restraints that keep the channel whole, its back bonds free of anions, the anions apart and the film unpolarised. Then r²SCAN relaxed it for up to about eight steps at one k-point, with the channel's inner planes held, and lined up the two sides by the potentials at their atoms. The insulator's edges are medians over 6 cells of the glass alone, which PET-MAD quenched and r²SCAN relaxed. They are from PBE0 with 1/ε∞ of exact exchange, in one snapshot of PET-MAD's zero-point and 300 K vibrations. The channel's edges are HSE06's at r²SCAN's lattice, with the valence edge raised as spin–orbit coupling raises r²SCAN's. The code is our DFT code, but for the channel's lattice and spin–orbit shift and the glass's ε∞, which are VASP's.", "check_against_measurements": {"summary": "This method failed its check, against internal photoemission from one group on 12 channels and photoemission from seven groups on silicon. Between channels, a change in the insulator's conduction edge over the channel's valence edge was 0.68 eV off (root mean square), where 0.5 was allowed and predicting no change gives 0.70. A change of insulator was 0.69 eV off for electrons, against 0.64, and 0.87 for holes, against 0.92. Without silica, both were about twice as far off as predicting no change. Against internal photoemission, the conduction edges of insulators other than silica lay 0.5 eV too low on silicon, on average, and 0.5 eV too high on germanium. Barriers for holes were 0.7 eV too high on average, and Al₂O₃'s and HfO₂'s on silicon 0.9 to 2.3 eV too high. Nine of the alloy channels weren't compared, SiGe among them. The channel's gap, which the barrier for electrons subtracts, is unchecked, as are the density, the permittivity and the bonds.", "properties": {}}, "caveats": ["The potential feels no long-range field, and it sets where the ions near the interface end up, and so the interface's dipole. Melting eight pairs again in r²SCAN moved their mean barriers by up to 0.7 eV, and the standard errors leave that out.", "A stack has a gap if r²SCAN gives it over 0.3 eV at its one k-point. The others are averaged in, and the mean is unsound if they are the majority.", "By our own rule, a cell is partly crystallised if its cations' strongest Bragg peak is over half a perfect crystal's. Glassy ones have 0.15 to 0.4 of it, and some lie between.", "The hybrid's gaps of these glasses can miss those of real films by about 2 eV either way. Silica's is 9.9 eV against a measured 8.9 (Afanas'ev and Stesmans, 2000)."], "this_stack": {"electron_barrier_ev": 5.299, "hole_barrier_ev": 3.243, "r2scan_gap_at_one_k_point_ev": 0.446}, "mean_of_all_stacks": {"electron_barrier_ev": null, "hole_barrier_ev": null, "percent_with_a_gap": 20.0}, "partly_crystallised": false, "strongest_bragg_peak_of_the_cations": 0.191, "mean_atom_of_the_channel_faces": {"bonds_to_insulator_anions": 2.125, "bonds_to_insulator_cations": 0.0, "bonds_along_the_face": 0.0, "share_with_under_four_bonds": 0.062}, "largest_force_left_ev_angstrom": 0.17, "quench_ps": 13.8, "structure_from_learned_potential": {"lattice_angstrom": [[11.361, 0.0, 0.0], [0.0, 11.361, 0.0], [0.0, 0.0, 39.422]], "sites_fractional": [["Ge", 0.9987, 0.0167, 0.3804], ["Ge", 0.2884, 0.3538, 0.3767], ["Ge", 0.9834, 0.4884, 0.3558], ["Ge", 0.2613, 0.7745, 0.3609], ["Ge", 0.4539, 0.9937, 0.3678], ["Ge", 0.7742, 0.2828, 0.3555], ["Ge", 0.509, 0.5024, 0.3511], ["Ge", 0.7055, 0.7107, 0.36], ["Ge", 0.1372, 0.3691, 0.3267], ["Ge", 0.3569, 0.1417, 0.3272], ["Ge", 0.1094, 0.8921, 0.3297], ["Ge", 0.3689, 0.6325, 0.3235], ["Ge", 0.6295, 0.3737, 0.3179], ["Ge", 0.8855, 0.1143, 0.3296], ["Ge", 0.6093, 0.8797, 0.3276], ["Ge", 0.8675, 0.6295, 0.3229], ["Ge", 0.0016, 0.2438, 0.2907], ["Ge", 0.2471, 0.001, 0.2903], ["Ge", 0.0029, 0.7559, 0.2902], ["Ge", 0.2496, 0.5005, 0.2888], ["Ge", 0.4958, 0.2425, 0.2882], ["Ge", 0.7493, 0.9994, 0.2914], ["Ge", 0.4995, 0.7523, 0.2882], ["Ge", 0.7533, 0.5031, 0.2857], ["Ge", 0.125, 0.125, 0.2522], ["Ge", 0.375, 0.375, 0.2522], ["Ge", 0.125, 0.625, 0.2522], ["Ge", 0.375, 0.875, 0.2522], ["Ge", 0.625, 0.125, 0.2522], ["Ge", 0.875, 0.375, 0.2522], ["Ge", 0.625, 0.625, 0.2522], ["Ge", 0.875, 0.875, 0.2522], ["Ge", 0.0, 0.0, 0.2161], ["Ge", 0.25, 0.25, 0.2161], ["Ge", 0.0, 0.5, 0.2161], ["Ge", 0.25, 0.75, 0.2161], ["Ge", 0.5, 0.0, 0.2161], ["Ge", 0.75, 0.25, 0.2161], ["Ge", 0.5, 0.5, 0.2161], ["Ge", 0.75, 0.75, 0.2161], ["Ge", 0.125, 0.375, 0.1801], ["Ge", 0.375, 0.125, 0.1801], ["Ge", 0.125, 0.875, 0.1801], ["Ge", 0.375, 0.625, 0.1801], ["Ge", 0.625, 0.375, 0.1801], ["Ge", 0.875, 0.125, 0.1801], ["Ge", 0.625, 0.875, 0.1801], ["Ge", 0.875, 0.625, 0.1801], ["Ge", 0.0, 0.25, 0.1441], ["Ge", 0.25, 0.0, 0.1441], ["Ge", 0.0, 0.75, 0.1441], ["Ge", 0.25, 0.5, 0.1441], ["Ge", 0.5, 0.25, 0.1441], ["Ge", 0.75, 0.0, 0.1441], ["Ge", 0.5, 0.75, 0.1441], ["Ge", 0.75, 0.5, 0.1441], ["Ge", 0.125, 0.125, 0.1081], ["Ge", 0.375, 0.375, 0.1081], ["Ge", 0.125, 0.625, 0.1081], ["Ge", 0.375, 0.875, 0.1081], ["Ge", 0.625, 0.125, 0.1081], ["Ge", 0.875, 0.375, 0.1081], ["Ge", 0.625, 0.625, 0.1081], ["Ge", 0.875, 0.875, 0.1081], ["Ge", 0.0009, 0.0036, 0.0684], ["Ge", 0.2469, 0.2531, 0.0727], ["Ge", 0.9937, 0.5032, 0.0719], ["Ge", 0.2535, 0.7522, 0.0711], ["Ge", 0.5017, 0.998, 0.076], ["Ge", 0.7599, 0.2439, 0.0707], ["Ge", 0.502, 0.5007, 0.0721], ["Ge", 0.7537, 0.7481, 0.0716], ["Ge", 0.1213, 0.3798, 0.0377], ["Ge", 0.3748, 0.1165, 0.0426], ["Ge", 0.1307, 0.8767, 0.033], ["Ge", 0.3915, 0.6359, 0.0359], ["Ge", 0.6257, 0.3687, 0.0385], ["Ge", 0.891, 0.1377, 0.0281], ["Ge", 0.6359, 0.8916, 0.0409], ["Ge", 0.8741, 0.626, 0.0321], ["Ge", 0.0352, 0.2646, 0.9865], ["Ge", 0.294, 0.9758, 0.0015], ["Ge", 0.0308, 0.728, 0.9984], ["Ge", 0.2405, 0.5267, 0.0061], ["Ge", 0.5096, 0.2239, 0.0074], ["Ge", 0.7238, 0.0352, 0.0009], ["Ge", 0.5087, 0.7837, 0.0026], ["Ge", 0.7353, 0.4876, 0.9985], ["O", 0.3855, 0.6789, 0.6141], ["O", 0.5735, 0.1731, 0.4982], ["P", 0.1677, 0.5288, 0.7697], ["O", 0.7878, 0.5056, 0.6059], ["P", 0.6645, 0.0658, 0.838], ["O", 0.1716, 0.2857, 0.8699], ["O", 0.0953, 0.5049, 0.8527], ["P", 0.8823, 0.3102, 0.5292], ["O", 0.8084, 0.598, 0.8021], ["O", 0.6253, 0.0643, 0.6442], ["O", 0.3105, 0.5214, 0.8374], ["P", 0.3621, 0.5106, 0.935], ["O", 0.7554, 0.7073, 0.6346], ["O", 0.2016, 0.7076, 0.3981], ["O", 0.8078, 0.7991, 0.9965], ["O", 0.8663, 0.2429, 0.5663], ["O", 0.8753, 0.257, 0.4354], ["P", 0.7972, 0.4732, 0.8095], ["O", 0.6421, 0.0035, 0.8043], ["O", 0.8344, 0.4331, 0.5349], ["P", 0.9813, 0.3422, 0.7756], ["O", 0.2724, 0.2426, 0.924], ["O", 0.4057, 0.0983, 0.4009], ["O", 0.2953, 0.968, 0.7263], ["O", 0.9387, 0.0063, 0.9184], ["P", 0.9294, 0.7176, 0.9288], ["O", 0.02, 0.4125, 0.9668], ["O", 0.5384, 0.9985, 0.4604], ["O", 0.4885, 0.8622, 0.8423], ["P", 0.4695, 0.1185, 0.8819], ["O", 0.692, 0.2606, 0.3957], ["O", 0.7994, 0.9299, 0.7281], ["P", 0.699, 0.8544, 0.7238], ["O", 0.0344, 0.5632, 0.3926], ["O", 0.5766, 0.7892, 0.8989], ["O", 0.1375, 0.0899, 0.8999], ["O", 0.274, 0.5151, 0.9087], ["O", 0.9957, 0.2842, 0.5149], ["O", 0.6207, 0.5317, 0.7548], ["O", 0.4381, 0.0099, 0.6114], ["O", 0.8037, 0.4101, 0.9627], ["Hf", 0.4074, 0.8412, 0.7125], ["O", 0.9289, 0.425, 0.908], ["P", 0.5742, 0.4252, 0.7785], ["P", 0.4593, 0.6443, 0.5828], ["O", 0.3937, 0.6232, 0.548], ["O", 0.2861, 0.0621, 0.9614], ["P", 0.7375, 0.8232, 0.9648], ["P", 0.5898, 0.6644, 0.7527], ["O", 0.3866, 0.0195, 0.7839], ["P", 0.3135, 0.1428, 0.4265], ["O", 0.2495, 0.4221, 0.7839], ["O", 0.5924, 0.9818, 0.3974], ["O", 0.956, 0.6648, 0.61], ["P", 0.3491, 0.4228, 0.8119], ["O", 0.5428, 0.5457, 0.5907], ["O", 0.7994, 0.7735, 0.9325], ["O", 0.4405, 0.385, 0.3745], ["P", 0.4104, 0.6373, 0.6539], ["Hf", 0.6919, 0.5077, 0.5596], ["O", 0.9097, 0.5931, 0.9497], ["O", 0.7739, 0.2403, 0.5089], ["O", 0.4064, 0.1794, 0.4578], ["O", 0.7579, 0.1511, 0.8417], ["O", 0.565, 0.7211, 0.7865], ["O", 0.4709, 0.9514, 0.6746], ["O", 0.2455, 0.4997, 0.3884], ["O", 0.1611, 0.5628, 0.4462], ["P", 0.5678, 0.5451, 0.9384], ["O", 0.3304, 0.1267, 0.8722], ["O", 0.4133, 0.2466, 0.971], ["O", 0.2724, 0.2677, 0.4142], ["O", 0.6611, 0.4299, 0.8094], ["O", 0.957, 0.2045, 0.8858], ["O", 0.3173, 0.4672, 0.9703], ["P", 0.5032, 0.7039, 0.5283], ["O", 0.6776, 0.821, 0.6838], ["O", 0.6066, 0.3879, 0.5151], ["P", 0.2242, 0.1879, 0.889], ["O", 0.6012, 0.5326, 0.9773], ["O", 0.4681, 0.7838, 0.5019], ["O", 0.506, 0.2028, 0.9073], ["P", 0.652, 0.2867, 0.4961], ["P", 0.7415, 0.0684, 0.6227], ["P", 0.7504, 0.2399, 0.4304], ["Hf", 0.5069, 0.8939, 0.793], ["O", 0.721, 0.8931, 0.4418], ["O", 0.0442, 0.469, 0.7679], ["O", 0.1498, 0.634, 0.9874], ["Hf", 0.9965, 0.3598, 0.86], ["O", 0.6669, 0.3295, 0.5808], ["O", 0.7705, 0.6685, 0.5698], ["O", 0.6087, 0.5959, 0.3738], ["O", 0.9293, 0.8074, 0.4419], ["O", 0.401, 0.8789, 0.9852], ["O", 0.8435, 0.4256, 0.8432], ["O", 0.824, 0.9734, 0.6273], ["P", 0.1869, 0.5954, 0.8409], ["O", 0.7248, 0.9582, 0.9604], ["O", 0.0212, 0.3107, 0.8119], ["O", 0.006, 0.7813, 0.9558], ["O", 0.8571, 0.9294, 0.3905], ["O", 0.4741, 0.986, 0.8942], ["O", 0.4473, 0.6249, 0.9416], ["O", 0.6663, 0.3107, 0.4567], ["O", 0.7006, 0.1034, 0.5839], ["P", 0.6478, 0.7592, 0.6503], ["P", 0.2844, 0.9491, 0.7658], ["O", 0.3995, 0.0392, 0.5101], ["P", 0.9166, 0.4559, 0.944], ["O", 0.5745, 0.8973, 0.7362], ["O", 0.8489, 0.3889, 0.7803], ["O", 0.4821, 0.4351, 0.9295], ["P", 0.9975, 0.118, 0.9126], ["O", 0.2055, 0.7046, 0.8589], ["O", 0.0228, 0.1908, 0.9461], ["O", 0.3871, 0.5142, 0.6594], ["P", 0.8341, 0.8364, 0.4191], ["O", 0.8741, 0.3898, 0.3709], ["O", 0.562, 0.3157, 0.7605], ["O", 0.768, 0.7332, 0.4015], ["O", 0.5322, 0.1198, 0.8467], ["O", 0.6652, 0.5663, 0.9157], ["P", 0.6372, 0.9948, 0.433], ["O", 0.1698, 0.9492, 0.7818], ["O", 0.2204, 0.0644, 0.4377], ["O", 0.6127, 0.7674, 0.9672], ["O", 0.6036, 0.6167, 0.5244], ["O", 0.9968, 0.2586, 0.7484], ["O", 0.3796, 0.3094, 0.8261], ["O", 0.458, 0.4855, 0.7932], ["O", 0.4946, 0.6823, 0.7264], ["O", 0.6186, 0.1394, 0.9873], ["O", 0.5891, 0.8552, 0.6279], ["P", 0.2941, 0.1972, 0.9606], ["O", 0.5546, 0.6618, 0.6566], ["O", 0.1593, 0.6154, 0.8011], ["O", 0.3728, 0.8668, 0.379], ["P", 0.7519, 0.2343, 0.5877], ["P", 0.5137, 0.9748, 0.639], ["O", 0.713, 0.1063, 0.4395], ["P", 0.4673, 0.0943, 0.4838], ["O", 0.3531, 0.7371, 0.6733], ["P", 0.8353, 0.6325, 0.6029], ["O", 0.5242, 0.757, 0.5677], ["O", 0.2002, 0.2469, 0.9845], ["O", 0.3604, 0.8241, 0.7648], ["O", 0.967, 0.7058, 0.8942], ["P", 0.553, 0.8852, 0.8759], ["O", 0.7081, 0.7229, 0.7385], ["O", 0.787, 0.2056, 0.6261], ["P", 0.1598, 0.5809, 0.4099], ["O", 0.668, 0.9612, 0.8661], ["O", 0.2109, 0.5852, 0.7392]]}, "structure_after_r2scan": {"lattice_angstrom": [[11.361, 0.0, 0.0], [0.0, 11.361, 0.0], [0.0, 0.0, 39.422]], "sites_fractional": [["Ge", 0.9964, 0.0218, 0.3807], ["Ge", 0.2895, 0.3625, 0.3788], ["Ge", 0.9851, 0.4863, 0.3574], ["Ge", 0.2503, 0.7723, 0.3563], ["Ge", 0.4544, 0.9776, 0.367], ["Ge", 0.7746, 0.2849, 0.353], ["Ge", 0.5096, 0.5061, 0.3511], ["Ge", 0.7091, 0.711, 0.36], ["Ge", 0.1418, 0.3709, 0.3273], ["Ge", 0.3668, 0.1247, 0.3238], ["Ge", 0.1029, 0.8948, 0.3285], ["Ge", 0.3691, 0.6318, 0.3229], ["Ge", 0.6284, 0.3777, 0.3175], ["Ge", 0.8861, 0.1179, 0.3296], ["Ge", 0.6165, 0.8777, 0.3257], ["Ge", 0.8723, 0.6297, 0.3232], ["Ge", 0.0027, 0.245, 0.2908], ["Ge", 0.2428, 0.9971, 0.289], ["Ge", 0.0032, 0.7565, 0.2892], ["Ge", 0.2506, 0.5008, 0.2882], ["Ge", 0.4963, 0.2446, 0.2877], ["Ge", 0.7522, 0.0038, 0.2907], ["Ge", 0.499, 0.7526, 0.2879], ["Ge", 0.7551, 0.5051, 0.2858], ["Ge", 0.125, 0.125, 0.2522], ["Ge", 0.375, 0.375, 0.2522], ["Ge", 0.125, 0.625, 0.2522], ["Ge", 0.375, 0.875, 0.2522], ["Ge", 0.625, 0.125, 0.2522], ["Ge", 0.875, 0.375, 0.2522], ["Ge", 0.625, 0.625, 0.2522], ["Ge", 0.875, 0.875, 0.2522], ["Ge", 0.0, 0.0, 0.2161], ["Ge", 0.25, 0.25, 0.2161], ["Ge", 0.0, 0.5, 0.2161], ["Ge", 0.25, 0.75, 0.2161], ["Ge", 0.5, 0.0, 0.2161], ["Ge", 0.75, 0.25, 0.2161], ["Ge", 0.5, 0.5, 0.2161], ["Ge", 0.75, 0.75, 0.2161], ["Ge", 0.125, 0.375, 0.1801], ["Ge", 0.375, 0.125, 0.1801], ["Ge", 0.125, 0.875, 0.1801], ["Ge", 0.375, 0.625, 0.1801], ["Ge", 0.625, 0.375, 0.1801], ["Ge", 0.875, 0.125, 0.1801], ["Ge", 0.625, 0.875, 0.1801], ["Ge", 0.875, 0.625, 0.1801], ["Ge", 0.0, 0.25, 0.1441], ["Ge", 0.25, 0.0, 0.1441], ["Ge", 0.0, 0.75, 0.1441], ["Ge", 0.25, 0.5, 0.1441], ["Ge", 0.5, 0.25, 0.1441], ["Ge", 0.75, 0.0, 0.1441], ["Ge", 0.5, 0.75, 0.1441], ["Ge", 0.75, 0.5, 0.1441], ["Ge", 0.125, 0.125, 0.1081], ["Ge", 0.375, 0.375, 0.1081], ["Ge", 0.125, 0.625, 0.1081], ["Ge", 0.375, 0.875, 0.1081], ["Ge", 0.625, 0.125, 0.1081], ["Ge", 0.875, 0.375, 0.1081], ["Ge", 0.625, 0.625, 0.1081], ["Ge", 0.875, 0.875, 0.1081], ["Ge", 0.9979, 0.0054, 0.069], ["Ge", 0.2449, 0.2536, 0.0726], ["Ge", 0.9939, 0.5019, 0.0717], ["Ge", 0.2527, 0.7523, 0.0712], ["Ge", 0.4997, 0.9994, 0.0756], ["Ge", 0.7559, 0.2453, 0.0703], ["Ge", 0.4998, 0.5014, 0.072], ["Ge", 0.753, 0.7485, 0.0718], ["Ge", 0.1218, 0.3799, 0.0367], ["Ge", 0.369, 0.1162, 0.0416], ["Ge", 0.1236, 0.8743, 0.0339], ["Ge", 0.3878, 0.6341, 0.0351], ["Ge", 0.6172, 0.3667, 0.0373], ["Ge", 0.8872, 0.1373, 0.0279], ["Ge", 0.6302, 0.8866, 0.0405], ["Ge", 0.8706, 0.6236, 0.0323], ["Ge", 0.0306, 0.2679, 0.9869], ["Ge", 0.2825, 0.9735, 0.0024], ["Ge", 0.0265, 0.7243, 0.9991], ["Ge", 0.2371, 0.5267, 0.0051], ["Ge", 0.5015, 0.2203, 0.0053], ["Ge", 0.7196, 0.032, 0.0024], ["Ge", 0.5007, 0.7841, 0.0018], ["Ge", 0.7317, 0.4891, 0.0001], ["O", 0.3514, 0.6482, 0.6054], ["O", 0.5831, 0.1448, 0.4931], ["P", 0.1248, 0.5208, 0.7667], ["O", 0.7411, 0.4795, 0.6018], ["P", 0.6219, 0.056, 0.8265], ["O", 0.1427, 0.278, 0.8709], ["O", 0.062, 0.4951, 0.8529], ["P", 0.8735, 0.2851, 0.5345], ["O", 0.7681, 0.5785, 0.8023], ["O", 0.5725, 0.0469, 0.6419], ["O", 0.2719, 0.4861, 0.8332], ["P", 0.368, 0.4923, 0.9345], ["O", 0.7199, 0.6909, 0.6249], ["O", 0.1716, 0.7045, 0.3902], ["O", 0.7798, 0.7763, 0.9958], ["O", 0.8424, 0.2224, 0.5712], ["O", 0.869, 0.1766, 0.4256], ["P", 0.7601, 0.4537, 0.81], ["O", 0.5945, 0.9847, 0.7945], ["O", 0.8208, 0.4067, 0.5361], ["P", 0.9468, 0.3287, 0.7758], ["O", 0.2582, 0.2273, 0.9224], ["O", 0.4342, 0.0984, 0.398], ["O", 0.2547, 0.9174, 0.721], ["O", 0.9178, 0.0045, 0.9236], ["P", 0.9178, 0.7179, 0.9299], ["O", 0.0128, 0.4161, 0.9671], ["O", 0.5295, 0.9676, 0.4606], ["O", 0.4704, 0.8332, 0.8364], ["P", 0.4385, 0.1023, 0.8745], ["O", 0.6925, 0.2656, 0.393], ["O", 0.7628, 0.8819, 0.7255], ["P", 0.6621, 0.8097, 0.7184], ["O", 0.0331, 0.5361, 0.3978], ["O", 0.5724, 0.7865, 0.8934], ["O", 0.1108, 0.0833, 0.9012], ["O", 0.2905, 0.4793, 0.9058], ["O", 0.9919, 0.2588, 0.5241], ["O", 0.5846, 0.4882, 0.7515], ["O", 0.3893, 0.9799, 0.6092], ["O", 0.797, 0.4081, 0.9649], ["Hf", 0.3678, 0.7936, 0.707], ["O", 0.9143, 0.4213, 0.909], ["P", 0.5418, 0.3885, 0.7783], ["P", 0.4256, 0.6143, 0.574], ["O", 0.3612, 0.6, 0.539], ["O", 0.2693, 0.0507, 0.9611], ["P", 0.7218, 0.8193, 0.964], ["P", 0.5516, 0.6205, 0.7472], ["O", 0.3421, 0.9727, 0.7789], ["P", 0.3298, 0.1319, 0.4219], ["O", 0.2133, 0.4142, 0.7759], ["O", 0.5732, 0.9175, 0.3991], ["O", 0.921, 0.6246, 0.6055], ["P", 0.3045, 0.3929, 0.8056], ["O", 0.5051, 0.5121, 0.5815], ["O", 0.787, 0.7713, 0.9319], ["O", 0.4416, 0.3879, 0.3741], ["P", 0.3789, 0.6025, 0.6449], ["Hf", 0.6607, 0.4777, 0.553], ["O", 0.8985, 0.5926, 0.9504], ["O", 0.7757, 0.2106, 0.5106], ["O", 0.4054, 0.1549, 0.4569], ["O", 0.7117, 0.146, 0.8268], ["O", 0.5304, 0.6827, 0.7804], ["O", 0.4337, 0.9089, 0.6708], ["O", 0.2522, 0.5037, 0.3949], ["O", 0.1607, 0.5975, 0.4476], ["P", 0.5695, 0.5433, 0.9394], ["O", 0.2965, 0.1122, 0.8691], ["O", 0.4067, 0.2292, 0.9675], ["O", 0.2903, 0.2605, 0.4135], ["O", 0.6247, 0.4078, 0.8097], ["O", 0.927, 0.1953, 0.8873], ["O", 0.3134, 0.4613, 0.9697], ["P", 0.4762, 0.6759, 0.5206], ["O", 0.6453, 0.7859, 0.6778], ["O", 0.6065, 0.3609, 0.5088], ["P", 0.198, 0.1781, 0.8884], ["O", 0.6044, 0.5499, 0.9784], ["O", 0.4467, 0.7597, 0.4944], ["O", 0.4818, 0.1859, 0.8993], ["P", 0.6621, 0.2571, 0.4934], ["P", 0.6984, 0.055, 0.626], ["P", 0.7444, 0.2058, 0.4244], ["Hf", 0.4731, 0.8577, 0.7866], ["O", 0.7307, 0.8941, 0.4427], ["O", 0.0028, 0.4574, 0.7667], ["O", 0.1447, 0.6328, 0.9862], ["Hf", 0.9657, 0.3494, 0.8602], ["O", 0.6336, 0.2979, 0.5741], ["O", 0.744, 0.6345, 0.5624], ["O", 0.6108, 0.5992, 0.3735], ["O", 0.9408, 0.8146, 0.438], ["O", 0.3848, 0.8724, 0.9866], ["O", 0.8088, 0.4078, 0.8438], ["O", 0.7833, 0.9675, 0.6359], ["P", 0.1601, 0.5741, 0.839], ["O", 0.7255, 0.955, 0.9622], ["O", 0.9921, 0.3015, 0.812], ["O", 0.9897, 0.7833, 0.958], ["O", 0.8506, 0.9345, 0.3887], ["O", 0.4459, 0.9687, 0.8856], ["O", 0.444, 0.614, 0.939], ["O", 0.6949, 0.2837, 0.4552], ["O", 0.6776, 0.0769, 0.5849], ["P", 0.6138, 0.736, 0.6429], ["P", 0.244, 0.8971, 0.7606], ["O", 0.4031, 0.0268, 0.5117], ["P", 0.9069, 0.4556, 0.9449], ["O", 0.5365, 0.8518, 0.7301], ["O", 0.8133, 0.3699, 0.781], ["O", 0.494, 0.4231, 0.9349], ["P", 0.9742, 0.115, 0.9149], ["O", 0.1957, 0.6798, 0.8565], ["O", 0.0033, 0.1954, 0.9468], ["O", 0.3633, 0.4777, 0.649], ["P", 0.8391, 0.8408, 0.4174], ["O", 0.8753, 0.3869, 0.3704], ["O", 0.5353, 0.2727, 0.7636], ["O", 0.7733, 0.7346, 0.401], ["O", 0.4897, 0.1055, 0.8378], ["O", 0.6651, 0.5619, 0.916], ["P", 0.6222, 0.9652, 0.4317], ["O", 0.1284, 0.8915, 0.7758], ["O", 0.2354, 0.0463, 0.4249], ["O", 0.5905, 0.78, 0.9629], ["O", 0.5727, 0.5849, 0.5165], ["O", 0.9625, 0.2435, 0.7491], ["O", 0.3173, 0.2721, 0.8165], ["O", 0.4228, 0.4492, 0.7906], ["O", 0.4555, 0.6334, 0.7208], ["O", 0.6153, 0.1361, 0.9881], ["O", 0.5566, 0.8379, 0.6224], ["P", 0.2835, 0.185, 0.9591], ["O", 0.5214, 0.6365, 0.6472], ["O", 0.1251, 0.5987, 0.7999], ["O", 0.3582, 0.8618, 0.3765], ["P", 0.7183, 0.2114, 0.5877], ["P", 0.4703, 0.9472, 0.6357], ["O", 0.6593, 0.0952, 0.4283], ["P", 0.4672, 0.0712, 0.4831], ["O", 0.3173, 0.6955, 0.6658], ["P", 0.7992, 0.6012, 0.5974], ["O", 0.4964, 0.7257, 0.5604], ["O", 0.1946, 0.2405, 0.9834], ["O", 0.3261, 0.777, 0.7597], ["O", 0.9628, 0.7066, 0.896], ["P", 0.5352, 0.8728, 0.8687], ["O", 0.6684, 0.6754, 0.731], ["O", 0.7333, 0.1957, 0.6277], ["P", 0.1548, 0.5871, 0.411], ["O", 0.639, 0.9583, 0.856], ["O", 0.1552, 0.5841, 0.7361]]}, "definitions": "The barrier for holes is the channel's valence edge less the insulator's, and that for electrons is the insulator's conduction edge less the channel's. By our own rule, the glass's valence edge passes over one filled level for every 20 anions, which in oxides usually puts it 0.2 to 0.7 eV under the highest, and with nitrogen can put it further. Its conduction edge passes over up to as many empty levels that are spread over fewer than ten atoms.", "notes_on_the_results": {"why_null": "Most of this design's stacks have no gap, so charge can cross their interfaces and pin the line-up. The mean barriers are left null, as are those of each stack with no gap."}, "run_times": ["r²SCAN and HSE06 on the channel's crystal in our DFT code (8 atoms): 44 s on 16 vCPUs (Intel Xeon).", "melt, quench and vibrations of the glass with PET-MAD, 6 runs (107 atoms): 2,508 to 2,619 s each on 4 vCPUs (AMD EPYC).", "r²SCAN relaxation of the glass in our DFT code, 6 runs (107 atoms): 429 to 899 s each on 16 vCPUs (AMD EPYC, Intel Xeon).", "levels of the glass in our DFT code, once with HSE06 and twice with dielectric-dependent PBE0, 6 runs (107 atoms): 278 to 500 s each on 16 vCPUs (AMD EPYC, Intel Xeon).", "melt and quench of the insulator on the channel with PET-MAD, 10 runs (242 atoms): 1,237 to 1,481 s each on 16 vCPUs (AMD EPYC).", "r²SCAN relaxation of the stack in our DFT code, 10 runs (242 atoms): 450 to 1,274 s each on 16 vCPUs (AMD EPYC, Intel Xeon)."]}